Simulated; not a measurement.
{"formula": "YRu2Zn2B", "space_group": "P4/mmm", "property": "orbital make-up of the electronic states", "method": {"name": "r²SCAN, with Löwdin's projections of the states", "program": "our DFT code", "known_error": "In our tests on 61 crystals, our DFT code and VASP agreed within 0.05 eV on a centre and 1 point on a share nine times in ten, but another choice of orbitals often changes a share by 10 to 60% of itself, and typically moves a centre by 0.1 eV, or by 0.3 for an early metal's d and 0.7 for a metal's p."}, "notes": ["Our DFT code projects the states on free atoms' orbitals, made orthogonal by Löwdin's method, and our own script averages over energy, so counts and shares are approximate.", "A shell's centre is the mean energy of the middle 80% of its filled states, over all its element's atoms, and its marks are the means around their 10% and 90% points. Its count includes its share of the bonds, so a formally empty shell has one too.", "In our tests against measurement (in arXiv:1505.05245 and arXiv:2007.11150), r²SCAN put the d states of Zn and Cd 1.6 to 3.2 eV too high.", "Energies are from the Fermi level, and states are counted down to −12 eV, or −17 for Y 4d, Zn 3d and B 2p. A shell may have gaps between its marks, so its centre is a mean and needn't be a level. Weight in a distant band can pull a mark far out, and the centre too.", "Densities of states are of both spins, and are converged to about 5%, except beside narrow peaks and in dips. Those at the Fermi level are averaged over about 0.1 eV, so beside a steep edge they take in its tail.", "The rest of the states lies in shells that aren't named, such as most elements' outer s, or in no orbital, as between the atoms. Most metals' empty p shells aren't projected on, so their neighbours' counts and shares take in part of that weight.", "The d shell of Y is wide enough to take in part of the neighbours' states, so its weight in the filled states and at the Fermi level can be too high."], "structure": {"cell": {"a": 4.176, "c": 5.296}, "sites": [["Y", "1a", 0, 0, 0], ["Ru", "2e", 0, 0.5, 0.5], ["Zn", "2h", 0.5, 0.5, 0.2289], ["B", "1b", 0, 0, 0.5]], "relaxed_in": "r²SCAN", "starting_structure": "a calculated one from the Alexandria database"}, "values": {"filled_shells": {"Y 4d": {"electrons_per_atom": 2.1, "centre_eV": -2.44, "lower_mark_eV": -6.4, "upper_mark_eV": -0.5}, "Ru 4d": {"electrons_per_atom": 7.6, "centre_eV": -2.3, "lower_mark_eV": -5.4, "upper_mark_eV": -0.5}, "Zn 3d": {"electrons_per_atom": 9.9, "centre_eV": -7.06, "lower_mark_eV": -7.5, "upper_mark_eV": -6.6}, "B 2p": {"electrons_per_atom": 2.4, "centre_eV": -3.5, "lower_mark_eV": -5.8, "upper_mark_eV": -1.2}}, "states_at_the_fermi_level_per_eV_per_atom": 0.45, "mean_states_per_eV_per_atom_in_ranges_from_the_fermi_level": {"−1.5 to 0 eV": 0.8, "−0.3 to 0 eV": 0.68, "0 to 0.3 eV": 0.36, "0 to 1.5 eV": 0.38}, "shares_at_the_fermi_level_percent": {"Ru 4d": 54, "Y 4d": 19, "B 2p": 5, "Zn 3d": 1, "the rest": 21}, "states_at_the_fermi_level_per_eV_per_atom_of_its_element": {"Y 4d": 0.51, "Ru 4d": 0.73, "Zn 3d": 0.017, "B 2p": 0.12}}, "ground_state": {"method": "r²SCAN", "program": "our DFT code", "energy_above_hull_meV_per_atom": 0, "magnetic_order": "none"}, "notes_on_the_results": {"notes": ["Within 1.5 eV of the Fermi level the density of states, per eV and atom and averaged over about 0.1 eV, is highest (1.01) at −1.45 eV. Within 1.5 eV of the Fermi level it is lowest (0.34) at +1.10 eV."]}, "run_times": {"this_property": ["Our DFT code, r²SCAN single point with density of states (6 atoms, 567 k-points, 3,328-point k-mesh for the density of states): 26 s on 4 vCPUs (AMD EPYC)."]}}